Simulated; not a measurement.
{"formula": "C2H9BKN", "space_group": "P2_1/c", "property": "electric field gradients and quadrupole couplings", "method": {"name": "r²SCAN+rVV10", "program": "dft", "known_error": "In our tests on 74 crystals, 83 quadrupole couplings of various elements lay typically 10% from the measured ones, and within 25% four times in five, though small ones can be far off."}, "notes": ["The gradients are for atoms at rest. Vzz is the tensor's principal value of largest size. A coupling is the size of eQVzz/h, for the isotope's tabulated quadrupole moment Q (Stone, IAEA, INDC(NDS)-0833, 2021). A site's number counts its element's sites in the structure's order.", "Our tests had no ²H, and no ¹⁴N in a molecule. Where water or a CH₃, NH₃ or NH₄ group turns, a measured coupling is an average, and can be far smaller.", "The remaining notes are on the crystal's structure and ground state.", "The gap in r²SCAN+rVV10 is typically 20 to 30% too narrow, by our tests."], "structure": {"cell": {"a": 10.645, "b": 5.347, "c": 9.373, "beta": 95.32}, "sites": [["K", "4e", 0.1387, 0.0264, 0.1841], ["B", "4e", 0.1524, 0.4984, 0.3454], ["C", "4e", 0.3493, 0.1884, 0.9624], ["C", "4e", 0.3632, 0.5868, 0.2664], ["N", "4e", 0.2856, 0.0976, 0.8294], ["H", "4e", 0.092, 0.1617, 0.905], ["H", "4e", 0.0971, 0.5396, 0.2257], ["H", "4e", 0.1509, 0.6958, 0.4172], ["H", "4e", 0.2925, 0.1671, 0.5081], ["H", "4e", 0.3201, 0.6427, 0.1606], ["H", "4e", 0.3679, 0.039, 0.0438], ["H", "4e", 0.377, 0.7578, 0.3333], ["H", "4e", 0.4413, 0.2296, 0.4459], ["H", "4e", 0.4572, 0.5125, 0.2519]], "relaxed_in": "r²SCAN+rVV10", "starting_structure": "a measured one from the Crystallography Open Database"}, "values": {"sites": {"K": {"Vzz_1e21_V_per_m2": -2.04, "asymmetry": 0.51, "isotope": "39K", "quadrupole_coupling_size_MHz": 2.97, "highest_NQR_line_MHz": 1.55}, "B": {"Vzz_1e21_V_per_m2": 0.25, "asymmetry": 0.07, "Vzz_axis": "at 76° to the line to its nearest atom, an H", "isotope": "11B", "quadrupole_coupling_size_MHz": 0.246, "highest_NQR_line_MHz": 0.123}, "C1": {"Vzz_1e21_V_per_m2": 1.66, "asymmetry": 0.29}, "C2": {"Vzz_1e21_V_per_m2": 1.64, "asymmetry": 0.16}, "N": {"Vzz_1e21_V_per_m2": -9.76, "asymmetry": 0.5, "isotope": "14N", "quadrupole_coupling_size_MHz": 4.82, "highest_NQR_line_MHz": 4.23}, "H1": {"Vzz_1e21_V_per_m2": 1.63, "asymmetry": 0.03, "isotope": "2H", "quadrupole_coupling_size_MHz": 0.113, "highest_NQR_line_MHz": 0.086}, "H2": {"Vzz_1e21_V_per_m2": 1.62, "asymmetry": 0.02, "isotope": "2H", "quadrupole_coupling_size_MHz": 0.112, "highest_NQR_line_MHz": 0.085}, "H3": {"Vzz_1e21_V_per_m2": 1.53, "asymmetry": 0.03, "isotope": "2H", "quadrupole_coupling_size_MHz": 0.106, "highest_NQR_line_MHz": 0.08}, "H4": {"Vzz_1e21_V_per_m2": 2.76, "asymmetry": 0.04, "isotope": "2H", "quadrupole_coupling_size_MHz": 0.191, "highest_NQR_line_MHz": 0.145}, "H5": {"Vzz_1e21_V_per_m2": 2.74, "asymmetry": 0.03, "isotope": "2H", "quadrupole_coupling_size_MHz": 0.189, "highest_NQR_line_MHz": 0.144}, "H6": {"Vzz_1e21_V_per_m2": 2.55, "asymmetry": 0.03, "isotope": "2H", "quadrupole_coupling_size_MHz": 0.176, "highest_NQR_line_MHz": 0.133}, "H7": {"Vzz_1e21_V_per_m2": 2.52, "asymmetry": 0.04, "isotope": "2H", "quadrupole_coupling_size_MHz": 0.174, "highest_NQR_line_MHz": 0.132}, "H8": {"Vzz_1e21_V_per_m2": 2.71, "asymmetry": 0.05, "isotope": "2H", "quadrupole_coupling_size_MHz": 0.188, "highest_NQR_line_MHz": 0.143}, "H9": {"Vzz_1e21_V_per_m2": 2.72, "asymmetry": 0.06, "isotope": "2H", "quadrupole_coupling_size_MHz": 0.188, "highest_NQR_line_MHz": 0.143}}}, "ground_state": {"method": "r²SCAN+rVV10", "program": "dft", "energy_above_hull_meV_per_atom": 138, "magnetic_order": "none"}, "notes_on_the_results": {"notes": ["Among the atoms of B, Vzz lies along 2 different directions.", "By Löwdin's projections, B's p orbital along the axis of Vzz holds 0.75 electrons, and the two across it 0.94 each on average. These counts move charge from anions to cations, so they compare only between sites with like neighbours, and to about 0.03 electron. In our tests an imbalance of under 0.2 electron followed the gradient poorly.", "The remaining notes are on the crystal's structure and ground state.", "Its volume ends 7% smaller than in the measured structure from which it began. The calculation leaves out thermal and zero-point expansion."]}, "run_times": {"this_property": ["r²SCAN+rVV10 single point with electric field gradients (56 atoms, 80 k-points): 15 s on 16 vCPUs (AMD EPYC).", "r²SCAN+rVV10 single point (56 atoms, 80 k-points): 22 s on 16 vCPUs (AMD EPYC).", "Together these used 9.9 vCPU-minutes."]}}